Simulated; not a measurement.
{"formula": "MgCd4Te5", "space_group": "I-4m2", "property": "point defect", "of": {"defect": "Li on Mg's site"}, "method": {"name": "DD-RSH-CAM supercell at one k-point, with the atoms held where r²SCAN+rVV10 left them after a search in PBEsol, and corrected for its size", "program": "VASP 6.6.1, with our DFT code for the band gap and the permittivities, and pydefect 0.10.1 for the correction", "known_error": "Four deep acceptors' levels were 0.4 to 1.2 eV deeper than measured."}, "notes": ["Charges from +1 to −1 were calculated, in a supercell of 50 atoms whose images lie 10.3 Å apart. There, at one mean-value k-point, away from Γ, VASP relaxed ten defect structures with PBEsol, and then, with r²SCAN+rVV10, the best at each charge that the defect held. A relaxation stops, often at its first step in the second functional, once it is predicted to gain under 4 meV more in the first or 8 meV in the second, and that gain is counted. One that runs out of steps may have up to 50 meV left. The size correction (after Kumagai and Oba) uses a static permittivity of 9.6 to 9.7 by axis.", "This Li has no valence electron left to give once the defect's charge is −1, so at +1 the further holes are on the host's atoms. Only the nearest neighbours are listed, so longer bonds may be left out.", "The remaining notes are on the crystal's structure and ground state.", "The gap in r²SCAN+rVV10 is typically 20 to 30% too narrow, by our tests.", "With spin–orbit coupling a gap in r²SCAN+rVV10 is usually too narrow, so it needn't be nearer the real one than the gap without."], "caution": "Some of these results are doubtful; see the notes after them.", "values": {"host_band_gap_eV": 2.31, "stable_charges": [1, -1], "further_charges_may_be_stable": true, "transition_levels": [{"charges": "+1/-1", "above_valence_band_eV": 0.25, "below_conduction_band_eV": 2.05}]}, "structure": {"cell": {"a": 4.602, "c": 32.477}, "sites": [["Mg", "2a", 0, 0, 0], ["Cd", "4e", 0, 0, 0.1997], ["Cd", "4e", 0, 0, 0.4009], ["Te", "2c", 0, 0.5, 0.25], ["Te", "4f", 0, 0.5, 0.0484], ["Te", "4f", 0, 0.5, 0.6494]], "relaxed_in": "r²SCAN+rVV10", "starting_structure": "a calculated one, made by putting other elements into a structure from the Materials Project or the Crystallography Open Database and relaxing it with the learned potential PET-OMat"}, "ground_state": {"method": "r²SCAN+rVV10", "program": "our DFT code", "energy_above_hull_meV_per_atom": 1, "magnetic_order": "none"}, "notes_on_the_results": {"notes": ["VASP then ran DD-RSH-CAM on three of the defect's structures and on the perfect cell, with the atoms held. Those are the states that were stable in r²SCAN or might become so, and the hybrid hasn't tested any other charge. The valence-band top is the perfect cell's highest level, moved by r²SCAN's step from its k-point to the true top, and the gap of 2.3 eV is DD-RSH-CAM's by our DFT code. These values leave out spin–orbit coupling, which narrows the ground state's gap by 0.25 eV. DD-RSH-CAM's share of exact exchange falls from 100% at short range to 15% at long range, which is the inverse of the crystal's electronic permittivity, and is half way between at 0.4 Å.", "As the Fermi level rises through the gap, the defect's charge goes from +1 to −1. (+1/−1) lies 0.25 eV above the valence-band top and 2.05 eV below the conduction-band bottom. It takes more than one electron at once (negative U), and there the charge 0 lies 0.18 eV higher by a hydrogen-like estimate.", "Counting from the valence-band top, the study from r²SCAN+rVV10's energies, in HSE06's gap of 1.9 eV, has (0/−1) shallow, about 0.075 eV from the valence-band top by a hydrogen-like model.", "At a charge of −1, it has 4 Te at 2.72 Å, where Mg had 4 Te at 2.79 Å. At a charge of +1, it has 4 Te at 2.60 to 2.78 Å, where Mg had 4 Te at 2.79 Å, and lies 0.5 Å off the site, and 2 Te atoms have moved 0.8 to 0.9 Å off their sites, and two Te have formed a bond of 2.87 Å.", "In DD-RSH-CAM some of the charge is in a band at a charge of 0, so that state is left out.", "A charge of 0 came out stable in r²SCAN, and here its energy is only an estimate, so the level that skips it may be false."]}, "run_times": {"this_property": ["Our DFT code, r²SCAN DFPT permittivity and Born charges with their ground state (10 atoms, 81 k-points, 200-point k-mesh for the density and further k-points of its own for the field's response): 7.5 min on 4 vCPUs (Intel Xeon 6975P-C).", "Our DFT code, RPA@r²SCAN dielectric matrix at one q-point with its ground state (10 atoms, 9 k-points, 1,435 empty bands, 150 eV screening cutoff): 90 s on 16 vCPUs (AMD EPYC).", "Our DFT code, DD-RSH-CAM single point (10 atoms, 49 k-points): 89 s on 16 vCPUs (Intel Xeon).", "Our DFT code, r²SCAN single point, 2 runs (10 atoms): 7 s (25 k-points) and 15 s (128 k-points) on 4 vCPUs (Intel Xeon Platinum 8488C).", "Our DFT code, r²SCAN single point with band energies, 3 runs (10 atoms): from 10 s (25 k-points, bands at 3 k-points) to 24 s (25 k-points, bands at 49 k-points) on 4 vCPUs, summing to 45 s.", "Our DFT code, HSE06 single point (10 atoms, 25 k-points): 37 s on 16 vCPUs (AMD EPYC).", "Our DFT code, r²SCAN DFPT Γ-point phonons, permittivity and Born charges with their ground state (10 atoms, 49 k-points, 200-point k-mesh for the density and further k-points of its own for the field's response): 3.2 min on 4 vCPUs (AMD EPYC 9R45).", "pydefect, finite-size charge corrections, 11 runs: 2 s each on 4 vCPUs, summing to 22 s.", "Its runs, timed or not, include those on the perfect crystal, and the semilocal search for the defect's structures."]}}